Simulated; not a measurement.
{"formula": "LaAgNb2O7", "space_group": "I-4m2", "property": "Bader charges", "method": {"name": "r²SCAN, with Bader's analysis of the density", "program": "our DFT code", "known_error": "In our tests on over 100 crystals, our DFT code's and VASP's mean charges of an element differed by 0.01 e in the median, and by about 0.3 e at most, in perchlorates, where our DFT code's match a calculation with all the electrons."}, "notes": ["Sites are numbered by element in the order of the structure's list, and are given only where an element's atoms differ by 0.05 e or more.", "A Bader charge is not an oxidation state: in a salt it's usually smaller, and in an alloy it also counts how the atoms share the space.", "Our own script averages the atoms' charges, and gives any maximum of the density on a bond between two like atoms of a non-metal or metalloid to those atoms.", "The remaining notes are on the crystal's structure and ground state.", "r²SCAN puts Cu's and Ag's filled d levels too high, so such a compound's gap is typically 0.8 to 1.5 eV too narrow, and can close."], "values": {"mean_charges_e": {"Ag": 0.74, "La": 2.2, "Nb": 2.85, "O": -1.23}, "charges_of_unlike_sites_e": {"O1": -1.38, "O2": -1.28, "O3": -1.28, "O4": -1.06}, "mean_basin_volumes_Å3": {"Ag": 24.3, "La": 17.2, "Nb": 9.3, "O": 14.5}}, "structure": {"cell": {"a": 3.888, "c": 21.438}, "sites": [["Ag", "2a", 0, 0, 0], ["La", "2c", 0, 0.5, 0.25], ["Nb", "4f", 0, 0.5, 0.6441], ["O", "2d", 0, 0.5, 0.75], ["O", "4e", 0, 0, 0.1633], ["O", "4e", 0, 0, 0.3354], ["O", "4f", 0, 0.5, 0.5609]], "relaxed_in": "r²SCAN", "starting_structure": "a calculated one from the Materials Project"}, "ground_state": {"method": "r²SCAN", "program": "our DFT code", "energy_above_hull_meV_per_atom": 54, "magnetic_order": "none"}, "run_times": {"this_property": ["Our DFT code, r²SCAN single point with Bader charges (11 atoms, 256 k-points): 24 s on 4 vCPUs (AMD EPYC)."]}}